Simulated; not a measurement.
{"formula": "Pd5Pt2Zn", "space_group": "Pbam", "property": "optical response and colour of a metal", "method": {"name": "r²SCAN", "program": "dft", "known_error": "In our tests on 21 metals, its reflectance near 633 nm missed the measured one by 4 percentage points in the median, but by 19 to 28 in copper, TiN and AuAl₂, and in an earlier test by 38 in VN."}, "notes": ["The spectrum is that of independent particles, without local fields or spin–orbit coupling. The free electrons' damping isn't calculated, but taken as 0.1 eV. The transitions between bands are smeared by 0.1 eV, and their lifetimes, which would smooth peaks and dips, are left out.", "A reflectance is a flat surface's at normal incidence, and the colour is that of its mirror reflection in daylight. They and ε are means over polarisations. The film is free-standing and has that mean ε, and the sunlight is AM1.5G. The sphere is far smaller than the wavelength, and a value for a range is a mean over photon energy.", "The lowest plasmon is taken as the first energy at which ε₁ rises through zero with an ε₂ under 2, or under 5 if that zero is sharp."], "structure": {"cell": {"a": 5.481, "b": 10.956, "c": 3.941}, "sites": [["Pd", "2a", 0, 0, 0], ["Pd", "4g", 0.0183, 0.2546, 0], ["Pd", "4h", 0.2332, 0.6211, 0.5], ["Pt", "4h", 0.2359, 0.8738, 0.5], ["Zn", "2c", 0, 0.5, 0]], "relaxed_in": "r²SCAN", "starting_structure": "a calculated one from the Alexandria database"}, "values": {"unscreened_plasma_energy_of_free_electrons_eV": 4.51, "least_unscreened_plasma_energy_over_polarisations_eV": 4.22, "polarisation_of_plasmon_and_onset": "along a", "lowest_plasmon_eV": null, "interband_onset_eV": null, "reflectance_percent": {"450 nm": 65, "550 nm": 69, "633 nm": 72, "650 nm": 73}, "permittivity_at_633_nm": {"ε1": -17, "ε2": 20}, "interband_ε2": {"0.5 eV": 141, "0.75 eV": 75, "1 eV": 50, "1.25 eV": 37, "1.5 eV": 30, "2 eV": 19, "3 eV": 11, "5 eV": 4.8}, "plasmonic_quality_−ε1/ε2_at_633_nm": 0.82, "colour_CIELAB": {"L*": 87, "a*": 1, "b*": 4, "C*": 4}, "sunlight_absorbed_by_an_opaque_piece_percent": 26, "daylight_through_a_10_nm_film_percent": 22, "width_of_hyperbolic_range_eV": 0.0, "absorption_of_a_small_sphere_in_water_um2_per_um3": {"400 to 700 nm": 15, "700 to 1350 nm": 3.0}, "mean_interband_ε2_from_800_to_2500_nm": 59}, "ground_state": {"method": "r²SCAN", "program": "dft", "energy_above_hull_meV_per_atom": 6, "magnetic_order": "none"}, "notes_on_the_results": {"notes": ["The free electrons' plasma energy is 4.51 eV (4.9 along a, 4.3 along b and 4.2 along c). The plasmon is given for light polarised along a, where the crystal conducts best. That polarisation's ε₁ first rises through zero at 7.63 eV, but with an ε₂ of 2.8 that is too damped to count as a plasmon. With such a loss a zero counts only if its width is under a fifth of its energy, and this one's width is 7.20 eV. That polarisation has no plasmon up to 24 eV.", "For light polarised along a, the ε₂ of the transitions between bands is already over 1 at 0.3 eV, the lowest energy that is looked at, so no onset is given.", "The absorption of a small sphere of it in water has no strong, clear peak between 0.5 and 5 eV, but rises to 102 μm² per μm³ by 5 eV. The sphere's plasmon needs ε₁ near −3.5 and a small ε₂.", "From 7.46 eV to 7.62 eV, ε₁ is negative for one polarisation and positive for another. But to count as hyperbolic it has to be larger in size than ε₂ in both, and no such range is 0.05 eV wide. Within that stretch it comes nearest at 7.53 eV, where ε is −0.06 + 2.9i along a, 0.06 + 2.8i along b and −0.05 + 2.9i along c."]}, "run_times": {"this_property": ["r²SCAN single point with independent-particle optics (16 atoms, 252 k-points, 126-point k-mesh for the optics, 283 bands, k·p interpolation between the k-points): 6.7 min on 4 vCPUs (Intel Xeon)."]}}